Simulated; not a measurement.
{"formula": "Mn2RhPt9", "space_group": "P4/mmm", "property": "magnetic ground state among collinear orders", "method": {"name": "r²SCAN", "program": "dft", "known_error": "On metals of V to Ni other than oxides and halides in our tests, it told rightly whether a magnet has a net moment or is an antiferromagnet in 82 of 96, made strong magnets' net moments 14% too large on average, and gave moments to 13 of 22 that have no magnetic order. Its competing phases and elements may have used any of our builds. Put on one zero, their energies agreed within 0.13 meV per atom in nine of ten, but about one magnetic run in fifty ended in another state."}, "notes": ["The moments are spins alone, and a site's is that within a sphere whose radius is about 0.4 of its atom's shortest bond.", "The values with spin–orbit coupling rest on a further run, with no atom moved and the spins started along c. All the others leave it out.", "Plain r²SCAN's moments in the antiferromagnetic metals that we tested were about right where the measured ones are large, but 1 to 2 μB too high where those are about 2 μB or less. Plain r²SCAN also gives moments, small or large, to many metals that have no magnetic order.", "The magnetic orders were compared without spin–orbit coupling, which is strong on Rh, and can change which is lowest."], "caution": "Some of these results are doubtful; see the notes after them.", "values": {"magnetic_order": "antiferromagnetic", "kind_of_order_is_decided_in_this_method": true, "net_moment_μB_per_formula_unit": 0.0, "site_moments_μB": {"Mn": [4.11, -4.11], "Rh": [1.02, -1.02]}, "with_spin_orbit": {"sizes_of_spin_moments_μB": {"Mn": 4.09, "Rh": 0.99}}, "without_it_on_the_same_k_points": {"sizes_of_spin_moments_μB": {"Mn": 4.11, "Rh": 1.09}}, "list_of_orders": [{"order": "the ground state's order (spins opposed in 4/5 of the Mn–Mn pairs at 3.91 Å and none at 7.91 Å)", "energy_meV_per_magnetic_atom": -26}, {"order": "spins opposed in none of the Mn–Mn pairs at 3.91 Å and all at 7.91 Å", "energy_meV_per_magnetic_atom": -23}, {"order": "spins opposed in 1/5 of the Mn–Mn pairs at 3.91 Å and all at 7.91 Å", "energy_meV_per_magnetic_atom": -13.6}, {"order": "spins opposed in 3/5 of the Mn–Mn pairs at 3.91 Å and none at 7.91 Å", "energy_meV_per_magnetic_atom": -9.7}, {"order": "parallel spins", "energy_meV_per_magnetic_atom": 0}, {"order": "spins opposed in all of the Mn–Mn pairs at 3.91 Å and none at 7.91 Å", "energy_meV_per_magnetic_atom": 30}]}, "structure": {"cell": {"a": 3.912, "c": 11.739}, "sites": [["Mn", "2g", 0, 0, 0.3329], ["Rh", "1a", 0, 0, 0], ["Pt", "1c", 0.5, 0.5, 0], ["Pt", "2e", 0, 0.5, 0.5], ["Pt", "2h", 0.5, 0.5, 0.3347], ["Pt", "4i", 0, 0.5, 0.1681]], "relaxed_in": "r²SCAN", "starting_structure": "a calculated one from the Alexandria database"}, "ground_state": {"method": "r²SCAN", "program": "dft", "energy_above_hull_meV_per_atom": 10}, "notes_on_the_results": {"notes": ["By their coarse meshes of k-points, the list's energies can be several meV off.", "Spins are opposed in 4/5 of the Mn–Mn pairs at 3.91 Å and in half at 5.54 Å. The spins form alternating (110) layers, 2.8 Å apart.", "This is the lowest state found from 13 collinear starts. The list's distances and energies, per Mn, are from rougher runs with fewer k-points, on the structure relaxed from parallel spins. With the two compared states relaxed and with the full k-points, this state lies 28 meV per Mn below parallel spins. The list leaves out further states, from −8.6 up."]}}